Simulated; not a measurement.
{"material": "amorphous Sb₄₂P₁₀Te₃₀Se₁₈", "family": "selector and phase-change alloys", "design": {"base": "Sb", "second": "Te", "second_percent": 30, "third": "Se", "third_percent": 18, "fourth": "P", "fourth_percent": 10}, "nominal_atomic_percent": {"P": 10.0, "Sb": 42.0, "Se": 18.0, "Te": 30.0}, "method": "One cell of this glass, which learned potentials quenched from the melt and DFT then relaxed. One cell's values scatter about the glass's. The melts were cooled under a load, which was chosen to bring six trial glasses near their measured densities. So fast a quench leaves more disorder than a real glass has, and the composition may really crystallise or unmix. The cells were relaxed in r²SCAN+rVV10 at one k-point, without spin, first by VASP and then more tightly by our DFT code, which moved this cell's atoms by up to 0.58 Å. The density, the neighbours, the spectrum and HSE06's levels are our DFT code's, of the cells as it left them. The moduli, the formation energy and any dielectric constant are VASP's, of the cells as VASP had left them. A cell counts as relaxed if no force is over 0.15 eV/Å. A learned potential proposes how the ions follow a strain or a field, and directions in which it slides are pinned. That can leave one cell's modulus a fifth too high. The moduli are Voigt's averages, an upper bound. Neighbours are counted within 0.4 Å of the sum of their covalent radii but not across four-membered rings, and their means are over the atoms. The mean bond length averages each kind of bond's median. The formation energy is from the elements' crystals and molecules, whose runs had their own cutoff and k-meshes, with no correction. The electrons' responses are plain r²SCAN's. The spectrum is our DFT code's, of independent electrons on a 2×2×2 mesh, with the empty bands raised by HSE06's shift. Tauc's line is fitted where α is 100,000 to 400,000 per cm. The index is at 1550 nm, from that spectrum alone. The index leaves out the defects' absorption, below the Tauc gap or under 0.25 eV in r²SCAN. From that cut up to the foot of the range of Tauc's fit, or to 0.2 eV above the cut if that is higher, ε₂ is capped by a curve of Tauc's form, (1 − cut/E)², which is scaled to meet the spectrum there, so that ε₂ falls to zero with no step. That shape is a choice. The cut, and the share of ε₂ that the cap keeps, are the whole glass's. A nearly gapless cell's index can be a fifth from the others'. In plain r²SCAN this cell's gap is 0.39 eV at Γ, but 0.15 eV on the spectrum's mesh, so a gap at Γ overstates its band gap.", "check_against_measurements": {"summary": "Against measurements on chalcogenide films and glasses, this method's mean error, and its root-mean-square error in a change, were: density 3% low and 4% (32 cases, and 1 with no value); Young's modulus 14% low and 20% (32 cases); index 7% high and 11% (18 cases); dielectric constant κ 4% high and 24% (8 cases, and 2 with no value); Tauc gap 22% low and 29% (27 cases). Over amorphous materials of all sorts, they were 1% high and 2% for 50 bond lengths, and 1% high and 13% for 53 coordination numbers. Between like materials the Tauc gap did no better than predicting no change. There were too few cases to judge dielectric constant κ. No formation energy or thermal conductivity was compared. The check didn't have the cap on the spectrum, or our DFT code's relaxation, spectra and levels, so the errors with those are untested.", "properties": {"density": {"bar": "met", "least_change_taken_as_resolved": "10%"}, "Young's modulus": {"bar": "missed, with an error in a change of 20%, against a bar of 13% and 44% for predicting no change", "least_change_taken_as_resolved": "22%"}, "refractive index": {"bar": "missed, with an error in a change of 11%, against a bar of 3.5% and 22% for predicting no change", "least_change_taken_as_resolved": "13%"}, "mean bond length": {"bar": "missed, with an error in a change of 2.7% among films, against a bar of 2% and 22% for predicting no change", "least_change_taken_as_resolved": "4%"}, "mean coordination number": {"bar": "missed, with an error in a change of 13% (15% among films), against a bar of 10% and 69% for predicting no change", "least_change_taken_as_resolved": "17%"}}, "failed": {"Tauc gap, between like materials": "an error in a change of 29%, against a bar of 9% and 24% for predicting no change"}}, "atoms_in_the_cell": {"P": 10, "Sb": 42, "Se": 18, "Te": 30}, "density_g_per_cm3": 5.465, "youngs_modulus_gpa": null, "mean_coordination": 2.7, "mean_bond_length_angstrom": 2.743, "formation_energy_ev_per_atom": -0.003, "refractive_index": 4.497, "tauc_gap_ev": 0.748, "bulk_modulus_gpa": null, "shear_modulus_gpa": null, "hse06_gap_between_levels_at_gamma_ev": 0.57, "failures": ["It gave no response to a field. As VASP had left it, its gap in r²SCAN is under 0.25 eV, which is too narrow for a finite field."], "structure_from_the_learned_potential": {"cubic_cell_side_angstrom": 14.634, "positions_angstrom": {"P": [[10.585, 2.06, 8.049], [9.372, 5.04, 4.302], [13.882, 11.398, 3.81], [13.965, 11.342, 6.024], [1.763, 10.789, 1.504], [1.417, 11.643, 3.497], [8.734, 3.564, 5.778], [10.435, 2.152, 5.856], [7.324, 3.748, 11.918], [12.51, 3.176, 8.42]], "Sb": [[9.06, 5.554, 11.255], [1.747, 12.538, 10.118], [11.922, 5.553, 4.255], [14.096, 11.4, 14.478], [14.405, 9.491, 12.333], [8.93, 12.125, 8.333], [13.091, 4.626, 12.375], [10.122, 8.959, 8.798], [2.979, 5.538, 8.048], [8.544, 10.296, 14.319], [7.822, 8.165, 10.285], [5.997, 4.992, 5.36], [5.979, 8.077, 8.007], [10.905, 8.735, 4.113], [13.525, 2.785, 1.852], [8.856, 14.22, 1.108], [11.974, 14.52, 8.382], [5.27, 11.614, 8.713], [1.918, 3.232, 4.682], [1.936, 14.091, 2.737], [12.463, 13.541, 3.282], [3.76, 12.183, 0.472], [0.168, 8.865, 8.384], [10.615, 11.918, 1.651], [10.334, 10.752, 12.088], [8.965, 4.827, 8.036], [13.511, 14.045, 11.556], [1.681, 10.243, 6.194], [2.33, 7.104, 12.365], [13.256, 9.266, 2.429], [8.914, 3.687, 2.16], [5.163, 1.519, 9.33], [9.106, 0.029, 5.14], [2.036, 3.575, 14.106], [2.576, 8.387, 2.175], [5.599, 11.619, 2.698], [5.333, 5.036, 10.938], [3.841, 0.267, 13.395], [7.206, 7.823, 3.105], [6.548, 8.599, 12.996], [11.816, 8.412, 12.805], [7.605, 14.417, 12.045]], "Se": [[10.281, 13.545, 10.094], [11.118, 13.183, 6.357], [3.782, 2.934, 11.044], [4.072, 9.337, 9.415], [11.783, 12.459, 13.445], [13.787, 11.867, 9.993], [7.4, 11.249, 10.339], [6.627, 10.3, 6.806], [6.214, 1.107, 13.822], [5.934, 4.469, 8.352], [12.809, 9.481, 6.722], [11.756, 3.156, 10.593], [4.747, 13.928, 10.747], [13.974, 14.11, 1.315], [7.621, 2.06, 10.348], [0.436, 8.052, 3.834], [7.168, 12.496, 14.186], [0.821, 13.193, 13.104]], "Te": [[7.219, 14.176, 7.334], [11.728, 5.401, 7.478], [12.021, 7.341, 10.16], [5.072, 2.318, 5.221], [0.809, 0.535, 5.087], [11.804, 5.022, 1.383], [3.812, 10.472, 12.947], [8.965, 7.381, 6.658], [0.826, 5.086, 10.929], [0.384, 6.399, 7.122], [8.096, 6.294, 13.795], [13.549, 3.235, 4.905], [9.735, 7.684, 1.715], [6.064, 5.298, 2.505], [0.381, 7.491, 14.331], [3.417, 6.179, 5.342], [13.756, 2.176, 13.59], [2.549, 12.681, 7.331], [9.815, 0.923, 13.486], [5.593, 8.893, 1.048], [4.362, 9.492, 4.22], [10.736, 1.456, 2.556], [1.065, 4.796, 1.81], [7.012, 1.586, 3.314], [4.426, 13.664, 4.264], [9.17, 11.069, 3.983], [3.485, 1.905, 1.172], [1.072, 0.615, 10.12], [2.247, 2.885, 7.502], [4.15, 5.607, 13.927]]}}, "structure_relaxed_by_dft": {"cubic_cell_side_angstrom": 14.802, "positions_angstrom": {"P": [[10.812, 2.051, 8.175], [9.484, 5.064, 4.445], [14.019, 11.633, 3.921], [14.133, 11.44, 6.158], [1.513, 10.981, 1.531], [1.394, 11.976, 3.493], [9.128, 3.563, 5.98], [10.727, 2.027, 5.96], [7.779, 3.672, 12.144], [12.824, 2.948, 8.673]], "Sb": [[9.414, 5.604, 11.581], [1.665, 12.79, 9.869], [11.925, 5.829, 4.036], [13.949, 11.772, 14.651], [14.065, 9.565, 12.522], [8.79, 12.184, 8.406], [13.263, 4.338, 12.555], [10.536, 9.174, 9.048], [2.951, 5.509, 8.266], [8.581, 10.575, 14.451], [8.273, 8.145, 10.515], [6.231, 4.945, 5.594], [6.557, 7.781, 8.132], [10.91, 8.985, 4.196], [13.504, 2.784, 2.092], [8.818, 14.413, 1.209], [11.973, 14.489, 8.64], [5.109, 11.005, 8.98], [2.566, 3.366, 3.806], [2.028, 14.327, 2.393], [12.55, 13.753, 3.503], [3.495, 12.112, 0.338], [0.271, 8.996, 8.468], [10.67, 12.147, 1.928], [10.346, 10.9, 12.207], [9.589, 4.685, 8.264], [13.696, 14.313, 11.683], [1.719, 10.506, 6.294], [2.25, 7.145, 12.448], [13.267, 9.616, 2.491], [8.85, 3.663, 2.354], [5.355, 1.998, 9.155], [9.203, 14.784, 5.33], [2.181, 3.451, 14.398], [2.297, 8.579, 2.099], [5.517, 11.546, 2.326], [5.868, 5.176, 11.397], [3.779, 0.853, 12.514], [7.149, 8.011, 3.187], [6.746, 8.806, 13.067], [11.494, 8.475, 13.235], [7.568, 14.68, 12.235]], "Se": [[10.09, 13.623, 10.193], [11.147, 13.184, 6.585], [4.016, 3.177, 11.118], [4.467, 8.578, 9.683], [11.735, 12.726, 13.513], [13.9, 12.132, 9.897], [7.219, 11.452, 10.463], [6.565, 10.15, 6.977], [6.008, 1.222, 13.827], [6.141, 4.668, 8.776], [13.098, 9.466, 6.77], [11.95, 2.83, 10.793], [4.801, 14.365, 10.573], [13.848, 14.083, 1.283], [7.894, 2.082, 10.507], [0.279, 8.19, 3.766], [7.098, 12.703, 14.387], [0.75, 13.222, 13.168]], "Te": [[7.204, 14.311, 7.333], [12.301, 5.323, 7.939], [12.522, 7.673, 10.604], [5.004, 2.348, 5.525], [1.025, 1.074, 4.521], [11.868, 5.022, 1.326], [3.622, 10.198, 13.121], [9.61, 7.404, 6.952], [0.799, 4.951, 11.111], [0.657, 6.641, 6.977], [8.109, 6.413, 13.987], [13.675, 3.821, 4.841], [9.757, 7.833, 1.867], [6.109, 5.391, 2.766], [0.157, 7.557, 14.283], [3.869, 6.459, 5.808], [13.959, 1.978, 13.847], [2.445, 13.094, 7.149], [9.759, 0.94, 13.759], [5.595, 8.701, 0.92], [4.215, 9.59, 4.022], [10.76, 1.457, 2.585], [0.879, 4.774, 1.743], [7.143, 1.634, 3.602], [4.479, 13.801, 3.8], [9.155, 11.299, 4.148], [3.884, 2.206, 1.55], [1.053, 0.713, 10.236], [2.643, 2.811, 7.477], [3.962, 5.695, 14.13]]}}, "structure_as_vasp_had_left_it": {"cubic_cell_side_angstrom": 14.816, "positions_angstrom": {"P": [[10.885, 2.04, 8.156], [9.467, 5.002, 4.407], [14.012, 11.634, 3.926], [14.115, 11.453, 6.154], [1.55, 10.953, 1.585], [1.371, 11.984, 3.513], [9.096, 3.511, 5.941], [10.721, 2.006, 5.95], [7.775, 3.675, 12.141], [12.849, 3.047, 8.634]], "Sb": [[9.343, 5.664, 11.525], [1.692, 12.752, 10.025], [11.912, 5.782, 4.021], [14.03, 11.651, 14.635], [14.316, 9.578, 12.539], [8.957, 12.266, 8.523], [13.276, 4.436, 12.551], [10.365, 9.085, 8.877], [2.914, 5.504, 8.252], [8.689, 10.553, 14.414], [8.14, 8.224, 10.503], [6.214, 4.916, 5.61], [6.351, 7.909, 8.16], [10.932, 8.966, 4.221], [13.452, 2.738, 1.993], [8.836, 14.383, 1.191], [12.088, 14.559, 8.622], [5.324, 11.359, 8.697], [2.526, 3.296, 3.853], [1.87, 14.335, 2.386], [12.589, 13.804, 3.506], [3.52, 12.144, 0.424], [0.244, 8.956, 8.462], [10.726, 12.158, 1.921], [10.42, 10.912, 12.125], [9.524, 4.69, 8.218], [13.693, 14.264, 11.731], [1.696, 10.54, 6.312], [2.326, 7.203, 12.567], [13.299, 9.59, 2.513], [8.805, 3.596, 2.327], [5.318, 2.008, 9.181], [9.226, 14.731, 5.363], [2.183, 3.479, 14.47], [2.345, 8.555, 2.197], [5.544, 11.607, 2.428], [5.849, 5.169, 11.416], [3.802, 0.83, 12.585], [7.199, 7.977, 3.214], [6.735, 8.816, 13.149], [11.693, 8.485, 12.999], [7.584, 14.673, 12.25]], "Se": [[10.222, 13.783, 10.26], [11.201, 13.222, 6.6], [3.991, 3.161, 11.169], [4.281, 9.072, 9.446], [11.815, 12.664, 13.54], [13.933, 12.077, 10.038], [7.273, 11.483, 10.463], [6.875, 10.158, 6.924], [6.051, 1.202, 13.873], [6.105, 4.623, 8.779], [13.088, 9.488, 6.778], [11.939, 3.001, 10.734], [4.811, 14.329, 10.659], [13.881, 14.161, 1.307], [7.88, 2.081, 10.515], [0.297, 8.195, 3.837], [7.172, 12.668, 14.378], [0.773, 13.267, 13.245]], "Te": [[7.244, 14.276, 7.406], [12.218, 5.346, 7.731], [12.338, 7.571, 10.32], [5.013, 2.306, 5.555], [0.972, 1.008, 4.605], [11.824, 5.007, 1.293], [3.68, 10.248, 13.197], [9.344, 7.287, 6.844], [0.777, 5.138, 11.111], [0.615, 6.607, 6.945], [8.133, 6.414, 13.995], [13.638, 3.736, 4.805], [9.774, 7.843, 1.882], [6.118, 5.361, 2.775], [0.287, 7.624, 14.462], [3.817, 6.403, 5.757], [13.972, 2.045, 13.809], [2.367, 13.103, 7.262], [9.81, 0.897, 13.762], [5.613, 8.75, 0.992], [4.258, 9.652, 4.122], [10.754, 1.427, 2.593], [0.868, 4.757, 1.832], [7.098, 1.547, 3.612], [4.38, 13.791, 3.909], [9.229, 11.333, 4.167], [3.849, 2.145, 1.583], [1.078, 0.672, 10.312], [2.624, 2.785, 7.536], [4.034, 5.666, 14.192]]}}, "notes_on_the_results": {"why_null": "Values of youngs_modulus_gpa, bulk_modulus_gpa and shear_modulus_gpa that aren't known to be sound are left out."}, "run_times": ["melt and quench on a learned NEP in LAMMPS, and an anneal on PET-MAD-S 1.6, 6 runs (100 atoms): 698 to 1,430 s each on 4 vCPUs (AMD EPYC, Intel Xeon).", "r²SCAN+rVV10 relaxation in our DFT code, 5 runs (100 atoms): 108 to 324 s each on 8 vCPUs (AMD EPYC, Intel Xeon).", "r²SCAN optical spectrum and HSE06 levels in our DFT code, 5 runs (100 atoms): 116 to 131 s each on 16 vCPUs (AMD EPYC)."]}